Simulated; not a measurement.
{"formula": "BaDyCuTe3", "space_group": "Cmcm", "property": "electric field gradients and quadrupole couplings", "method": {"name": "r²SCAN+rVV10", "program": "our DFT code", "known_error": "In our tests on 74 crystals, 83 quadrupole couplings of various elements lay typically 10% from the measured ones, and within 25% four times in five, though small ones can be far off."}, "notes": ["The gradients are for atoms at rest. Vzz is the tensor's principal value of largest size. A coupling is the size of eQVzz/h, for the isotope's tabulated quadrupole moment Q (Stone, IAEA, INDC(NDS)-0833, 2021). A site's number counts its element's sites in the structure's order.", "Spin–orbit coupling is left out, which can move the gradients at and beside Te. In our tests it moved some heavy elements' by next to nothing, and Bi's in Bi₂Se₃ by over half.", "Any hyperfine field from the 4f moments of Dy is left out.", "The remaining notes are on the crystal's structure and ground state.", "Dy is calculated as trivalent, with its 4f electrons held in the core, so their moment and levels are left out. Its PAW file is pslibrary's, regenerated with an added f projector that was set by agreement with VASP.", "r²SCAN+rVV10 puts Cu's and Ag's filled d levels too high, so such a compound's gap is typically 0.6 to 1.1 eV too narrow, and can close.", "With spin–orbit coupling a gap in r²SCAN+rVV10 is usually too narrow, so it needn't be nearer the real one than the gap without.", "The ground state's values with spin–orbit coupling are our DFT code's without it, plus the changes that VASP finds in r²SCAN, since our DFT code can't add it with our PAW files that hold 4f electrons in the core."], "caution": "Some of these results are doubtful; see the notes after them.", "structure": {"cell": {"a": 4.401, "b": 14.794, "c": 11.325}, "sites": [["Ba", "4c", 0, 0.2507, 0.25], ["Dy", "4a", 0, 0, 0], ["Cu", "4c", 0, 0.5331, 0.25], ["Te", "4c", 0, 0.9305, 0.25], ["Te", "8f", 0, 0.3628, 0.5609]], "relaxed_in": "r²SCAN+rVV10", "starting_structure": "a calculated one from the Materials Project"}, "values": {"sites": {"Ba": {"Vzz_1e21_V_per_m2": -2.21, "asymmetry": 0.74, "isotope": "137Ba", "quadrupole_coupling_size_MHz": 12.6, "highest_NQR_line_MHz": 6.85}, "Dy": {"Vzz_1e21_V_per_m2": null}, "Cu": {"Vzz_1e21_V_per_m2": -0.57, "asymmetry": 0.96, "Vzz_axis": "along c", "isotope": "63Cu", "quadrupole_coupling_size_MHz": 3.01, "highest_NQR_line_MHz": 1.72}, "Te1": {"Vzz_1e21_V_per_m2": -11.3, "asymmetry": 0.89}, "Te2": {"Vzz_1e21_V_per_m2": 12.1, "asymmetry": 0.08}}}, "ground_state": {"method": "r²SCAN+rVV10", "program": "our DFT code", "energy_above_hull_meV_per_atom": 0, "magnetic_order_without_4f_moments": "none"}, "notes_on_the_results": {"notes": ["In 10²¹ V/m², Vzz comes out as −1.78 (asymmetry 0.35) at Dy. That isn't given as a value, since the 4f electrons are frozen as a round shell, which leaves out their own gradient.", "By Löwdin's projections, Cu's d orbitals hold 9.83 electrons, and dxy + dx²−y² − (dxz + dyz)/2 − dz² is +0.01, with z along the axis of Vzz. These counts move charge from anions to cations, so they compare only between sites with like neighbours, and to about 0.03 electron. A positive imbalance makes Vzz more positive, but uneven p orbitals, which aren't counted, often outweigh it.", "Where the asymmetry is near 1, Vzz's sign and axis say little.", "The remaining notes are on the crystal's structure and ground state.", "The ground state's band edges weren't searched for again with spin–orbit coupling, so its gap with that may be too wide."]}, "run_times": {"this_property": ["Our DFT code, r²SCAN+rVV10 single point with electric field gradients (12 atoms, 120 k-points): 32 s on 4 vCPUs (AMD EPYC).", "Our DFT code, r²SCAN+rVV10 single point (12 atoms, 120 k-points): 59 s on 4 vCPUs (AMD EPYC).", "Together these used 6.1 vCPU-minutes."]}}